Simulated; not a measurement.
{"formula": "YTl3", "space_group": "Pm-3m", "property": "plasma frequency and Fermi velocity", "method": {"name": "r²SCAN", "program": "The DFT code and BoltzTraP2 26.3.1", "known_error": "In our tests on 28 metals, its plasma frequencies missed the measured ones by 13% in the median and were mostly too high, most of all in the magnets Fe and FeSn, at 1.7 and 2.6 times the measured."}, "notes": ["BoltzTraP2 interpolated the bands from 1120 irreducible k-points. The sums over the Fermi surface are at 300 K, without spin–orbit coupling. The plasma frequency is Drude's, unscreened. All electrons are taken to have one mean free path λ, which isn't calculated. Correlations that make electrons heavier are left out."], "caution": "The crystal's structure or ground state is in some doubt; see the notes after the results.", "structure": {"cell": {"a": 4.732}, "sites": [["Y", "1a", 0, 0, 0], ["Tl", "3c", 0, 0.5, 0.5]], "relaxed_in": "r²SCAN", "starting_structure": "a measured one from the Crystallography Open Database"}, "values": {"plasma_frequency_eV": 6.51, "rms_fermi_velocity_1e5_m_per_s": 9.47, "resistivity_times_mean_free_path_1e-16_ohm_m2": 11.8}, "ground_state": {"method": "r²SCAN", "program": "dft", "energy_above_hull_meV_per_atom": 0, "magnetic_order": "none"}, "notes_on_the_results": {"notes": ["The remaining notes are on the crystal's structure and ground state.", "Learned potentials relaxed some other structures of this formula and put them higher, and DFT didn't calculate them, so one may still be lower.", "Spin–orbit coupling takes the ground state's density of states at the Fermi level from 0.49 to 0.60 per eV per atom."]}, "run_times": {"this_property": ["r²SCAN single point with band energies, 8 runs (4 atoms, 500 k-points): from 6 s (bands at 40 k-points) to 13 s (bands at 320 k-points) on 4 vCPUs, summing to 84 s.", "r²SCAN single point with band energies (4 atoms, 500 k-points, bands at 1,120 k-points): 8 s on 16 vCPUs (AMD EPYC).", "BoltzTraP2, band interpolation and Boltzmann transport, 5 runs (4 atoms, 3 bands): from 8 s (40 irreducible k-points) to 28 s (1,120 irreducible k-points) on 4 vCPUs (AMD EPYC), summing to 70 s.", "Together these used 12 vCPU-minutes."]}}